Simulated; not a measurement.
{"formula": "LaYNiIr", "space_group": "Amm2", "property": "orbital make-up of the electronic states", "method": {"name": "r²SCAN, with Löwdin's projections of the states", "program": "our DFT code", "known_error": "In our tests on 61 crystals, our DFT code and VASP agreed within 0.05 eV on a centre and 1 point on a share nine times in ten, but another choice of orbitals often changes a share by 10 to 60% of itself, and typically moves a centre by 0.1 eV, or by 0.3 for an early metal's d and 0.7 for a metal's p."}, "notes": ["Our DFT code projects the states on free atoms' orbitals, made orthogonal by Löwdin's method, and our own script averages over energy, so counts and shares are approximate.", "A shell's centre is the mean energy of the middle 80% of its filled states, over all its element's atoms, and its marks are the means around their 10% and 90% points. Its count includes its share of the bonds, so a formally empty shell has one too.", "Energies are from the Fermi level, and states are counted down to −12 eV, or −17 for La 5d and Y 4d. A shell may have gaps between its marks, so its centre is a mean and needn't be a level. Weight in a distant band can pull a mark far out, and the centre too.", "Densities of states are of both spins, and are converged to about 5%, except beside narrow peaks and in dips. Those at the Fermi level are averaged over about 0.1 eV, so beside a steep edge they take in its tail.", "The rest of the states lies in shells that aren't named, such as most elements' outer s, or in no orbital, as between the atoms. Most metals' empty p shells aren't projected on, so their neighbours' counts and shares take in part of that weight.", "The d shells of La and Y are wide enough to take in part of the neighbours' states, so their weight in the filled states and at the Fermi level can be too high.", "The f shell of La is empty in the free atom, so its count is mixed in from other states, and its weight in the filled states and at the Fermi level depends much on the projection.", "These states are calculated without spin–orbit coupling, which would split Ir 5d."], "structure": {"cell": {"a": 4.137, "b": 3.933, "c": 10.845}, "sites": [["La", "2a", 0, 0, 0], ["Y", "2b", 0.5, 0, 0.2813], ["Ni", "2b", 0.5, 0, 0.5725], ["Ir", "2a", 0, 0, 0.7234]], "relaxed_in": "r²SCAN", "starting_structure": "a calculated one from the Alexandria database"}, "values": {"filled_shells": {"La 5d": {"electrons_per_atom": 2.3, "centre_eV": -2.36, "lower_mark_eV": -4.1, "upper_mark_eV": -0.6}, "La 4f": {"electrons_per_atom": 0.2, "centre_eV": -1.75, "lower_mark_eV": -3.3, "upper_mark_eV": -0.5}, "Y 4d": {"electrons_per_atom": 1.9, "centre_eV": -2.42, "lower_mark_eV": -4.3, "upper_mark_eV": -0.6}, "Ni 3d": {"electrons_per_atom": 8.9, "centre_eV": -1.73, "lower_mark_eV": -3.0, "upper_mark_eV": -1.0}, "Ir 5d": {"electrons_per_atom": 8.2, "centre_eV": -2.54, "lower_mark_eV": -3.6, "upper_mark_eV": -1.1}}, "states_at_the_fermi_level_per_eV_per_atom": 0.59, "mean_states_per_eV_per_atom_in_ranges_from_the_fermi_level": {"−1.5 to 0 eV": 1.2, "−0.3 to 0 eV": 0.52, "0 to 0.3 eV": 0.77, "0 to 1.5 eV": 0.92}, "shares_at_the_fermi_level_percent": {"La 5d": 26, "Y 4d": 23, "Ir 5d": 13, "Ni 3d": 12, "La 4f": 3, "the rest": 23}, "states_at_the_fermi_level_per_eV_per_atom_of_its_element": {"La 5d": 0.62, "La 4f": 0.073, "Y 4d": 0.54, "Ni 3d": 0.28, "Ir 5d": 0.3}}, "ground_state": {"method": "r²SCAN", "program": "our DFT code", "energy_above_hull_meV_per_atom": 52, "magnetic_order": "none"}, "notes_on_the_results": {"notes": ["Within 1.5 eV of the Fermi level the density of states, per eV and atom and averaged over about 0.1 eV, is highest (2.75) at the lower end of that range. Within 1.5 eV of the Fermi level it is lowest (0.21) at −0.60 eV."]}, "run_times": {"this_property": ["Our DFT code, r²SCAN single point with density of states (4 atoms, 900 k-points, 5,184-point k-mesh for the density of states): 29 s on 16 vCPUs (AMD EPYC)."]}}